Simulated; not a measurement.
{"formula": "C13H11BF2N2O", "space_group": "P-1", "property": "spin–orbit splittings at the band edges", "method": {"name": "r²SCAN with spin–orbit coupling", "program": "dft", "known_error": "In our tests on 11 semiconductors with no atom heavier than tellurium, r²SCAN's split-off energies were typically 5% under the measured ones (in Carrier and Wei, arXiv:cond-mat/0403409), while its gaps are usually too narrow, and its spin splittings have had only one test against measurement (Sakano et al., arXiv:1205.3005)."}, "notes": ["The bands, and so the gap, were made self-consistent with spin–orbit coupling, with no atom moved.", "The crystal has an inversion, which with time reversal keeps every level twofold, so no band's spins are split.", "Coordinates of k are in the reciprocal axes of the conventional cell.", "The remaining notes are on the crystal's structure and ground state.", "In a crystal of molecules, the gap in r²SCAN+rVV10 was typically 35 to 45% narrower than by G₀W₀ in our tests."], "structure": {"cell": {"a": 8.6, "b": 8.523, "c": 9.126, "alpha": 64.11, "beta": 89.04, "gamma": 72.31}, "sites": [["C", "2i", 0.0425, 0.2646, 0.0526], ["C", "2i", 0.0963, 0.2912, 0.4354], ["C", "2i", 0.1544, 0.2757, 0.2908], ["C", "2i", 0.1523, 0.0789, 0.0717], ["C", "2i", 0.153, 0.9153, 0.2051], ["C", "2i", 0.182, 0.293, 0.5607], ["C", "2i", 0.2576, 0.7495, 0.2159], ["C", "2i", 0.3113, 0.2674, 0.2427], ["C", "2i", 0.3477, 0.2768, 0.5804], ["C", "2i", 0.3452, 0.9228, 0.9643], ["C", "2i", 0.357, 0.7524, 0.0934], ["C", "2i", 0.4476, 0.2593, 0.327], ["C", "2i", 0.4661, 0.2607, 0.4785], ["H", "2i", 0.0822, 0.7068, 0], ["H", "2i", 0.0748, 0.9185, 0.2987], ["H", "2i", 0.0903, 0.3698, 0.9653], ["H", "2i", 0.1125, 0.303, 0.6583], ["H", "2i", 0.2617, 0.6201, 0.3193], ["H", "2i", 0.3269, 0.2658, 0.125], ["H", "2i", 0.3868, 0.278, 0.6925], ["H", "2i", 0.4194, 0.9328, 0.8651], ["H", "2i", 0.4426, 0.6264, 0.0986], ["H", "2i", 0.4115, 0.7506, 0.4807], ["H", "2i", 0.442, 0.75, 0.7323], ["B", "2i", 0.1237, 0.7138, 0.7043], ["O", "2i", 0.0605, 0.6949, 0.5631], ["N", "2i", 0.0295, 0.2758, 0.2062], ["N", "2i", 0.2463, 0.0835, 0.9531], ["F", "2i", 0.1661, 0.8734, 0.6478], ["F", "2i", 0.2593, 0.5613, 0.7999]], "relaxed_in": "r²SCAN+rVV10", "starting_structure": "a measured one from the Crystallography Open Database"}, "values": {"r²SCAN_gap_without_the_coupling_eV": 2.71, "r²SCAN_gap_with_the_coupling_eV": 2.71, "valence_top_at": "zone-boundary point k = (0, 0.5, 0.5)", "conduction_bottom_at": "zone-boundary point k = (0.5, 0.5, 0)", "valence_spin_splitting_meV": 0, "valence_spin_splitting_coefficient_α_eV_Å": 0, "conduction_spin_splitting_meV": 0, "conduction_spin_splitting_coefficient_α_eV_Å": 0}, "ground_state": {"method": "r²SCAN+rVV10", "program": "dft", "energy_above_hull_meV_per_atom": 226, "magnetic_order": "none"}, "notes_on_the_results": {"notes": ["Without the coupling, neither edge is a threefold level that lies clear of the other bands, so no split-off energy is given.", "The remaining notes are on the crystal's structure and ground state.", "Its volume ends 7% smaller and its cell's b ends 6% shorter than in the measured structure from which it began. The calculation leaves out thermal and zero-point expansion."]}, "run_times": {"this_property": ["r²SCAN single point, 2 runs (60 atoms): 8 s (3×3×3 k-mesh) and 23 s (80 k-points) on 16 vCPUs (AMD EPYC).", "r²SCAN single point with band energies, 2 runs (60 atoms, 3×3×3 k-mesh): 27 s (bands at 97 k-points) and 56 s (bands at 60 k-points) on 16 vCPUs.", "r²SCAN+SOC single point with band energies (60 atoms, 3×3×3 k-mesh, with a search for the band edges over many further k-points): 33 s on 16 vCPUs (AMD EPYC).", "Together these used 39 vCPU-minutes."]}}